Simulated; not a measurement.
{"formula": "K2CoSe2", "space_group": "Ibam", "property": "electronic permittivity and Born charges", "method": {"name": "HSE06 perturbation theory, with the ions held, on the structure from r²SCAN+rVV10, in its magnetic order", "program": "dft", "known_error": "In our tests of HSE06 on 15 magnetic insulators, beside four in which it gave no value or didn't finish, the electronic permittivity was typically 6% from the measured one, and no crystal's mean error was much over 10%, except in two compounds of Eu, whose values were 20 and 51% too high."}, "notes": ["The indices and the reflectance, at normal incidence, hold well below the gap and above the vibrations, and the polarisability is by Clausius and Mossotti's relation. A single permittivity is a mean over directions, and the single index and the reflectance follow from the mean electronic permittivity. The principal indices are listed lowest first, and the birefringence is their spread.", "Tensors have x along a and y in the plane of a and b, and a Born tensor is that of the atom at its site's listed position, with a row for each direction of the field.", "The structure's stability wasn't tested in HSE06.", "The remaining notes are on the crystal's structure and ground state.", "Without a U, the gap in r²SCAN+rVV10 of a compound with moments on an open d shell can be several times too narrow.", "r²SCAN+rVV10 can choose the wrong magnetic order, or give one to a crystal that really has none."], "caution": "Some of these results are doubtful; see the notes after them.", "structure": {"cell": {"a": 6.852, "b": 13.048, "c": 6.302}, "sites": [["K", "8j", 0.1692, 0.3551, 0], ["Co", "4a", 0, 0, 0.25], ["Se", "8j", 0.1871, 0.1033, 0]], "relaxed_in": "r²SCAN+rVV10", "starting_structure": "a calculated one from the Materials Project"}, "values": {"electronic_permittivity": 4.09, "refractive_index": 2.02, "principal_refractive_indices": [1.931, 1.935, 2.191], "birefringence": 0.26, "reflectance_below_the_gap": 0.114, "electronic_polarisability_Å3_per_formula_unit": 17.1, "electronic_permittivity_tensor": [[3.73, 0, 0], [0, 3.74, 0], [0, 0, 4.8]], "born_charges_e": [{"site": "K", "mean": 1.13, "tensor": [[1.18, 0.23, 0], [0.09, 1.14, 0], [0, 0, 1.06]]}, {"site": "Co", "mean": 1.45, "tensor": [[0.99, 0, 0], [0, 1.03, 0], [0, 0, 2.35]]}, {"site": "Se", "mean": -1.86, "tensor": [[-1.67, -0.5, 0], [-0.49, -1.66, 0], [0, 0, -2.24]]}]}, "ground_state": {"method": "r²SCAN+rVV10", "program": "dft", "energy_above_hull_meV_per_atom": 0, "magnetic_order": "antiferromagnetic"}, "notes_on_the_results": {"notes": ["Those differ slightly, which adds to the error of any difference between the runs, and can by itself fail a check.", "The field's k-mesh was a little too coarse. So HSE06's response is corrected by half of the change that PBEsol+U shows from that mesh to a converged one, since HSE06's electronic permittivity changed by about that share in our tests. Uncorrected, the mean electronic permittivity is 4.04."]}, "run_times": {"this_property": ["HSE06 single point (10 atoms, 16 k-points, spin-polarised): 28 s on 16 vCPUs (AMD EPYC).", "HSE06 DFPT permittivity and Born charges with their ground state (10 atoms, 16 k-points, spin-polarised): 30 min on 32 vCPUs (AMD EPYC).", "PBEsol+U single point, 5 runs (10 atoms, spin-polarised): from 7 s (16 k-points, light settings) to 28 s (128 k-points) on 4 vCPUs (AMD EPYC), summing to 73 s.", "PBEsol+U search for the lowest filling of the orbitals, 2 runs (10 atoms, 16 k-points, spin-polarised, light settings): 9 to 27 s each on 4 vCPUs (AMD EPYC).", "PBEsol+U single point with band energies, 2 runs (10 atoms, 128 k-points, spin-polarised): 18 s (bands at 66 k-points) and 30 s (bands at 60 k-points) on 16 vCPUs.", "PBEsol+U single point with band energies (10 atoms, 128 k-points, bands at 15 k-points, spin-polarised): 31 s on 4 vCPUs (AMD EPYC).", "PBEsol+U DFPT permittivity and Born charges with their ground state (10 atoms, 16 k-points, spin-polarised): 3.9 min on 4 vCPUs (AMD EPYC).", "PBEsol+U DFPT permittivity and Born charges with their ground state (10 atoms, 48 k-points, further k-points of its own for the field's response, spin-polarised): 53 s on 16 vCPUs (AMD EPYC).", "Together these used 17 vCPU-hours."]}}